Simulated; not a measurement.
{"material": "amorphous Si₇₈Ca₂₂ oxide", "family": "silicate glasses and oxynitrides", "design": {"base": "Si", "second": "Ca", "second_percent": 22, "third": null, "third_percent": 0, "fourth": null, "fourth_percent": 0, "nitrogen": 0}, "nominal_atomic_percent": {"Ca": 7.91, "O": 64.03, "Si": 28.06}, "method": "One cell of this glass, which learned potentials quenched from the melt and DFT then relaxed. One cell's values scatter about the glass's. Springs kept the hot anions from pairing. So fast a quench leaves more disorder than a real glass has, and the composition may really crystallise or unmix. VASP then calculated the cells in r²SCAN+rVV10 at one k-point, without spin. A cell counts as relaxed if no force is over 0.15 eV/Å. A learned potential proposes how the ions follow a strain or a field, and directions in which it slides are pinned. That can leave one cell's modulus a fifth too high. The moduli are Voigt's averages, an upper bound. Neighbours are counted within 1.32 times the cation's usual distance to its three nearest anions, and their means are over the cations. The mean bond length averages each kind of bond's median. The formation energy is from the elements' crystals and molecules, whose runs had their own cutoff and k-meshes, with no correction. The electrons' responses are plain r²SCAN's. The spectrum is of independent electrons on a finer mesh, with the empty bands raised by HSE06's shift. Tauc's line is fitted where α is 30,000 to 200,000 per cm, and no gap is given where it ends well below the cells' lowest transitions. The index is at 633 nm, from ε∞ in a finite field, with that spectrum's dispersion.", "check_against_measurements": {"summary": "Against measurements on dense films and bulk glasses of oxides and oxynitrides, this method's mean error, and its root-mean-square error in a change, were: density 1% low and 5% (45 cases); Young's modulus 18% low and 21% (29 cases); index 1% high and 3% (34 cases); dielectric constant κ 3% low and 37% (76 cases); Tauc gap 13% low and 23% (31 cases, and 1 with no value). Over amorphous materials of all sorts, they were 1% high and 2% for 50 bond lengths, and 1% high and 13% for 53 coordination numbers. No formation energy or thermal conductivity was compared.", "properties": {"density": {"bar": "met", "least_change_taken_as_resolved": "12%"}, "Young's modulus": {"bar": "missed, with an error in a change of 21% (23% among films), against a bar of 11% and 64% for predicting no change", "least_change_taken_as_resolved": "26%"}, "refractive index": {"bar": "missed, with an error in a change of 4.1% among films, against a bar of 3.5% and 19% for predicting no change", "least_change_taken_as_resolved": "7%"}, "dielectric constant κ": {"bar": "missed, with an error in a change of 37% (45% among films), against a bar of 15% and 90% for predicting no change", "least_change_taken_as_resolved": "45%"}, "Tauc gap": {"bar": "missed, with an error in a change of 23%, against a bar of 9% and 39% for predicting no change", "least_change_taken_as_resolved": "26%"}, "mean bond length": {"bar": "missed, with an error in a change of 2.7% among films, against a bar of 2% and 22% for predicting no change", "least_change_taken_as_resolved": "4%"}, "mean coordination number": {"bar": "missed, with an error in a change of 13% (15% among films), against a bar of 10% and 69% for predicting no change", "least_change_taken_as_resolved": "17%"}}}, "atoms_in_the_cell": {"Ca": 8, "O": 64, "Si": 28}, "density_g_per_cm3": 2.501, "youngs_modulus_gpa": 68.52, "mean_coordination": 4.389, "mean_bond_length_angstrom": 1.852, "formation_energy_ev_per_atom": -3.072, "static_dielectric_constant": 5.365, "refractive_index": 1.542, "tauc_gap_ev": 6.928, "bulk_modulus_gpa": 39.377, "shear_modulus_gpa": 28.314, "electronic_dielectric_constant": 2.347, "hse06_gap_between_levels_at_gamma_ev": 5.927, "failures": [], "structure_from_the_learned_potential": {"cubic_cell_side_angstrom": 11.271, "positions_angstrom": {"Ca": [[1.086, 4.05, 4.735], [4.457, 0.95, 0.084], [8.981, 9.261, 0.282], [4.714, 9.654, 6.162], [3.591, 4.011, 2.339], [6.95, 3.92, 2.991], [0.273, 5.767, 7.166], [5.334, 9.942, 2.543]], "O": [[0.856, 10.309, 1.245], [6.549, 9.4, 0.763], [1.459, 4.305, 2.451], [5.728, 8.962, 9.521], [10.339, 7.91, 10.487], [9.753, 1.771, 4.893], [3.16, 2.819, 4.176], [3.618, 2.312, 6.754], [10.562, 3.09, 2.81], [5.671, 2.385, 5.111], [4.344, 7.284, 4.933], [7.949, 10.373, 9.561], [8.264, 5.822, 3.817], [5.931, 0.893, 1.936], [8.021, 6.32, 6.319], [1.216, 3.466, 6.961], [2.075, 3.85, 9.802], [3.714, 6.972, 2.397], [6.616, 6.002, 8.485], [2.054, 1.248, 8.521], [0.416, 7.923, 6.818], [7.721, 3.918, 5.292], [1.623, 9.917, 8.12], [4.562, 4.645, 9.415], [4.809, 7.461, 0.105], [2.346, 10.719, 10.433], [7.723, 1.7, 6.618], [3.093, 7.923, 7.074], [5.131, 5.073, 3.577], [1.571, 11.234, 3.585], [8.702, 10.753, 5.492], [6.219, 1.115, 10.166], [3.072, 5.593, 0.228], [8.826, 1.554, 9.591], [7.688, 8.376, 7.892], [8.51, 7.304, 1.734], [9.303, 6.348, 8.529], [2.325, 8.221, 0.458], [11.193, 0.23, 9.57], [6.231, 7.473, 3.125], [10.45, 0.468, 2.659], [10.236, 4.975, 5.49], [9.221, 5.562, 11.074], [10.957, 2.855, 9.096], [2.145, 5.822, 5.65], [6.129, 3.67, 7.445], [0.052, 3.62, 0.272], [7.351, 7.301, 10.775], [6.139, 10.517, 7.478], [3.539, 10.43, 1.367], [3.92, 3.14, 0.285], [1.22, 1.721, 1.632], [2.192, 9.752, 5.634], [8.238, 1.93, 2.689], [6.991, 5.138, 1.218], [6.241, 9.879, 4.629], [1.446, 1.055, 5.985], [3.804, 0.387, 4.994], [10.085, 0.949, 7.35], [0.089, 5.456, 9.602], [8.25, 0.372, 0.524], [4.464, 5.663, 6.99], [7.938, 10.646, 2.89], [8.46, 8.476, 4.133]], "Si": [[7.492, 0.633, 1.946], [0.746, 0.294, 2.257], [7.682, 0.604, 10.23], [4.876, 6.632, 3.524], [7.892, 6.789, 7.86], [3.43, 7.073, 0.782], [9.75, 1.785, 3.292], [0.477, 3.92, 10.017], [7.865, 7.284, 3.226], [5.42, 4.988, 8.094], [6.779, 2.922, 6.192], [10.073, 6.449, 9.993], [3.431, 6.581, 6.147], [2.191, 11.257, 5.05], [7.948, 6.192, 0.569], [7.804, 9.958, 4.395], [6.081, 8.329, 10.958], [1.675, 8.816, 6.929], [4.072, 2.051, 5.216], [8.7, 5.263, 5.313], [6.857, 9.63, 8.538], [9.053, 0.938, 6.115], [1.457, 11.139, 9.134], [3.462, 4.283, 10.542], [2.029, 2.129, 7.134], [10.261, 1.406, 8.905], [2.293, 9.854, 0.568], [0.547, 3.236, 1.745]]}}, "structure_relaxed_by_dft": {"cubic_cell_side_angstrom": 11.226, "positions_angstrom": {"Ca": [[1.086, 4.0, 4.718], [4.415, 0.879, 0.067], [8.966, 9.255, 0.289], [4.696, 9.611, 6.195], [3.583, 3.902, 2.329], [6.931, 3.933, 2.956], [0.281, 5.729, 7.132], [5.27, 9.882, 2.58]], "O": [[0.798, 10.239, 1.229], [6.462, 9.4, 0.758], [1.466, 4.272, 2.447], [5.709, 8.978, 9.436], [10.319, 7.917, 10.441], [9.741, 1.758, 4.888], [3.143, 2.764, 4.179], [3.645, 2.236, 6.752], [10.492, 3.079, 2.78], [5.671, 2.338, 5.083], [4.333, 7.263, 4.925], [7.944, 10.36, 9.526], [8.288, 5.784, 3.764], [5.849, 0.881, 1.949], [8.004, 6.311, 6.253], [1.262, 3.458, 6.947], [2.092, 3.851, 9.759], [3.742, 7.045, 2.38], [6.596, 6.023, 8.419], [2.053, 1.233, 8.518], [0.358, 7.882, 6.797], [7.689, 3.901, 5.244], [1.574, 9.879, 8.085], [4.585, 4.634, 9.401], [4.754, 7.449, 0.013], [2.333, 10.63, 10.401], [7.726, 1.707, 6.619], [3.046, 7.877, 7.066], [5.083, 5.047, 3.549], [1.53, 11.175, 3.566], [8.678, 10.702, 5.49], [6.167, 1.112, 10.105], [3.105, 5.524, 0.285], [8.79, 1.594, 9.583], [7.668, 8.39, 7.806], [8.495, 7.307, 1.703], [9.282, 6.357, 8.471], [2.259, 8.136, 0.445], [11.143, 0.248, 9.592], [6.241, 7.429, 3.128], [10.365, 0.454, 2.64], [10.212, 4.91, 5.475], [9.185, 5.565, 10.999], [10.925, 2.87, 9.038], [2.119, 5.802, 5.599], [6.12, 3.666, 7.411], [0.048, 3.628, 0.258], [7.324, 7.328, 10.709], [6.153, 10.561, 7.423], [3.475, 10.333, 1.404], [3.917, 3.065, 0.276], [1.19, 1.7, 1.609], [2.153, 9.681, 5.601], [8.161, 1.92, 2.72], [6.945, 5.166, 1.198], [6.214, 9.783, 4.658], [1.451, 1.034, 5.976], [3.791, 0.335, 4.957], [10.07, 0.924, 7.351], [0.114, 5.467, 9.551], [8.185, 0.393, 0.543], [4.424, 5.626, 6.969], [7.866, 10.591, 2.898], [8.47, 8.436, 4.126]], "Si": [[7.414, 0.627, 1.964], [0.705, 0.276, 2.236], [7.64, 0.633, 10.198], [4.864, 6.616, 3.509], [7.876, 6.801, 7.791], [3.421, 7.039, 0.77], [9.689, 1.777, 3.287], [0.494, 3.928, 9.965], [7.873, 7.257, 3.204], [5.412, 4.98, 8.063], [6.766, 2.904, 6.165], [10.051, 6.457, 9.934], [3.405, 6.549, 6.121], [2.167, 11.187, 5.021], [7.914, 6.206, 0.538], [7.775, 9.897, 4.406], [6.032, 8.337, 10.881], [1.627, 8.768, 6.903], [4.076, 1.993, 5.202], [8.685, 5.23, 5.273], [6.859, 9.649, 8.475], [9.042, 0.926, 6.114], [1.436, 11.085, 9.12], [3.483, 4.24, 10.513], [2.048, 2.104, 7.124], [10.222, 1.42, 8.896], [2.242, 9.766, 0.579], [0.534, 3.226, 1.727]]}}, "run_times": ["melt and quench on the learned potential PET-MAD-S 1.6 (with VASP's single points, to correct its pressure), 6 runs (100 atoms): 4,132 to 8,112 s each on 4 vCPUs (AMD EPYC, Intel Xeon).", "r²SCAN+rVV10 relaxation in VASP, 6 runs (100 atoms): 493 to 1,715 s each on 16 vCPUs (AMD EPYC, Intel Xeon).", "r²SCAN response to a field in VASP, 4 runs (100 atoms): 1,079 to 2,523 s each on 16 vCPUs (AMD EPYC, Intel Xeon).", "r²SCAN response to a field in VASP (again, by damped steps, as the Born charges had missed their sum rule), 3 runs (100 atoms): 2,355 to 3,127 s each on 16 vCPUs (AMD EPYC).", "r²SCAN+rVV10 force constants in VASP, 4 runs (100 atoms): 554 to 957 s each on 16 vCPUs (AMD EPYC).", "r²SCAN+rVV10 elastic constants in VASP, 6 runs (100 atoms): 883 to 1,369 s each on 16 vCPUs (AMD EPYC, Intel Xeon).", "HSE06 levels in VASP, 4 runs (100 atoms): 143 to 207 s each on 16 vCPUs (AMD EPYC, Intel Xeon).", "r²SCAN optical spectrum in VASP, 4 runs (100 atoms): 477 to 852 s each on 16 vCPUs (AMD EPYC)."]}